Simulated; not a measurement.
{"formula": "CuSe6Br2", "space_group": "P-1", "property": "relaxed structure and formation energy", "method": {"name": "r²SCAN+rVV10", "program": "dft", "known_error": "On crystals of molecules or chains in our tests, it missed measured formation enthalpies by 0.07 eV per atom and volumes by 3% on average. Its competing phases and elements may have used any of our builds. Put on one zero, their energies agreed within 0.13 meV per atom in nine of ten, but about one magnetic run in fifty ended in another state."}, "notes": ["The hull is built from a list of measured and predicted phases of these elements, in the same method. Most of those were relaxed by a learned potential and then loosely by DFT, which in a few left the potential's cell as it was.", "In our tests the cohesive energies of 22 transition metals missed by 0.4 eV per atom on average, and a compound carries its elements' errors in proportion.", "A label such as Se1 counts that element's sites, in the structure's order.", "The formation energy is relative to fcc Cu, trigonal Se and solid Br₂.", "Our list of phases has no other structure of this formula, so none was compared.", "r²SCAN binds monovalent Cu in halides too weakly against divalent Cu and the metal, by 0.3 to 0.5 eV for each Cu atom in our tests against measurement. So it makes the real CuCl, CuBr and CuI unstable, and halides with less Cu too stable.", "Its gap is called direct or indirect in the zone of the magnetic cell, which is twice as large as the crystal's primitive cell and folds its bands.", "Without a U, the gap in r²SCAN+rVV10 of a compound with moments on an open d shell can be several times too narrow.", "r²SCAN+rVV10 can choose the wrong magnetic order, or give one to a crystal that really has none."], "values": {"formation_energy_eV_per_atom": -0.131, "energy_above_hull_meV_per_atom": 9, "cohesive_energy_eV_per_atom": 2.72, "band_gap_eV": 0.48, "gap_is_direct": false, "least_direct_gap_eV": 0.54, "density_g_per_cm3": 4.98, "volume_Å3_per_atom": 25.83, "magnetic_order": "antiferromagnetic", "kind_of_order_is_decided_in_this_method": true, "net_moment_μB_per_formula_unit": 0.0, "dimensions_of_bonding": 1, "is_polar": false, "nearest_neighbours_Å": {"Se–Se": 2.34, "Cu–Se": 2.43, "Cu–Br": 2.44}, "neighbours": {"Cu": "2 Se at 2.43 Å and 4 Br (2 at 2.44 and 2 at 3.10 Å) [CuSe₂Br₄ octahedron, uneven bonds, angles 81 to 99°]", "Se1": "2 Se at 2.34 and 2.39 Å (98° apart)", "Se2": "2 Se at 2.38 and 2.39 Å and 1 Cu at 2.43 Å", "Se3": "2 Se at 2.34 and 2.38 Å (97° apart)", "Br": "2 Cu at 2.44 and 3.10 Å (96° apart)"}, "lowest_mixture_of_other_formulas": [{"formula": "Se", "share_of_atoms": 0.667}, {"formula": "CuBr2", "space_group": "C2/m", "share_of_atoms": 0.333, "formation_energy_eV_per_atom": -0.422, "structure_is_from": "the Materials Project"}], "energy_above_that_mixture_meV_per_atom": 9}, "structure": {"cell": {"a": 4.142, "b": 7.721, "c": 7.976, "alpha": 66.62, "beta": 88.51, "gamma": 83.26}, "sites": [["Cu", "1a", 0, 0, 0], ["Se", "2i", 0.087, 0.5177, 0.7646], ["Se", "2i", 0.1517, 0.7265, 0.2827], ["Se", "2i", 0.1649, 0.2226, 0.4834], ["Br", "2i", 0.4319, 0.8519, 0.8693]], "relaxed_in": "r²SCAN+rVV10", "before_relaxation": {"source": "a calculated one, made by putting other elements into a structure from the Materials Project or the Crystallography Open Database and relaxing it with the learned potential PET-OMat", "space_group": "P-1", "cell": {"a": 4.625, "b": 7.838, "c": 8.192, "alpha": 67.04, "beta": 86.19, "gamma": 80.81}, "sites": [["Cu", "1a", 0, 0, 0], ["Se", "2i", 0.056, 0.5234, 0.756], ["Se", "2i", 0.1433, 0.7273, 0.2766], ["Se", "2i", 0.1618, 0.2234, 0.4903], ["Br", "2i", 0.3877, 0.8491, 0.8698]]}}, "notes_on_the_results": {"notes": ["DFT reaches this structure both by itself and after a learned potential has taken the relaxation's first steps. No distortion of lower symmetry was looked for, except any that an order of spins or orbitals brings, so the crystal may be unstable against one.", "Through its 2 Se and 4 Br, Cu shares edges with 2 Cu.", "The strongest bonds, judged by their lengths, form chains, and the shortest contact between those is Cu–Br at 3.10 Å."]}, "run_times": {"relaxation_and_ground_state": ["r²SCAN+rVV10 single point, 24 runs (spin-polarised): from 6 s (9 atoms, 48 k-points) to 25 s (18 atoms, 70 k-points, light settings) on 16 vCPUs, summing to 4.9 min.", "r²SCAN+rVV10 single point (9 atoms, 54 k-points, light settings): 9 s on 4 vCPUs (Intel Xeon).", "r²SCAN+rVV10 relaxation, 6 runs (spin-polarised): from 7 s (9 atoms, 48 k-points, 2 steps) to 59 s (9 atoms, 84 k-points, 9 steps) on 16 vCPUs (Intel Xeon), summing to 3.1 min.", "r²SCAN+rVV10 single point with band energies, 3 runs (18 atoms, 96 k-points, spin-polarised): from 25 s (bands at 15 k-points) to 1.7 min (bands at 168 k-points) on 16 vCPUs, summing to 3.4 min.", "Together these used 3.0 vCPU-hours."]}}